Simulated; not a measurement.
{"formula": "SrAg2InF8", "space_group": "P-1", "property": "Bader charges", "method": {"name": "r²SCAN, with Bader's analysis of the density", "program": "our DFT code", "known_error": "In our tests on over 100 crystals, our DFT code's and VASP's mean charges of an element differed by 0.01 e in the median, and by about 0.3 e at most, in perchlorates, where our DFT code's match a calculation with all the electrons."}, "notes": ["A Bader charge is not an oxidation state: in a salt it's usually smaller, and in an alloy it also counts how the atoms share the space.", "Our own script averages the atoms' charges, and gives any maximum of the density on a bond between two like atoms of a non-metal or metalloid to those atoms.", "The remaining notes are on the crystal's structure and ground state.", "r²SCAN can choose the wrong magnetic order, or give one to a crystal that really has none."], "caution": "The crystal's structure or ground state is in some doubt; see the notes after the results.", "structure": {"cell": {"a": 4.141, "b": 5.489, "c": 7.517, "alpha": 92.87, "beta": 89.76, "gamma": 93.33}, "sites": [["Ag", "2i", 0.488, 0.4968, 0.745], ["Sr", "1a", 0, 0, 0], ["In", "1b", 0, 0, 0.5], ["F", "2i", 0.05, 0.768, 0.2709], ["F", "2i", 0.0448, 0.7641, 0.7097], ["F", "2i", 0.4474, 0.2256, 0.5114], ["F", "2i", 0.5019, 0.2602, 0.0127]], "relaxed_in": "r²SCAN", "starting_structure": "a calculated one from the Alexandria database"}, "values": {"mean_charges_e": {"Ag": 1.08, "Sr": 1.73, "In": 2.2, "F": -0.76}, "mean_basin_volumes_Å3": {"Ag": 16.7, "Sr": 16.3, "In": 11.2, "F": 13.6}}, "ground_state": {"method": "r²SCAN", "program": "our DFT code", "energy_above_hull_meV_per_atom": 52, "magnetic_order": "ferromagnetic", "kind_of_order_is_decided_in_this_method": false}, "notes_on_the_results": {"notes": ["The remaining notes are on the crystal's structure and ground state.", "The magnetic order is undecided, since the lowest states are too close to rank with confidence.", "Without a U, the gap in r²SCAN of a compound with moments on an open d shell can be several times too narrow."]}, "run_times": {"this_property": ["Our DFT code, r²SCAN single point with Bader charges (12 atoms, 576 k-points, spin-polarised): 98 s on 16 vCPUs (AMD EPYC)."]}}